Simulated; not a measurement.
{"formula": "Sr2GaNbO6", "space_group": "I4/m", "property": "point defect", "of": {"defect": "interstitial H"}, "method": {"name": "HSE06 supercell at one k-point, with the atoms held where r²SCAN left them after a search in PBEsol, and corrected for its size", "program": "VASP 6.6.1, with our DFT code for the band gap and the permittivities, and pydefect 0.10.1 for the correction", "known_error": "Hydrogen's levels were 0.09 eV from measured ones on average in eight semiconductors, though in wide gaps it came out deep where a shallow state is also seen."}, "notes": ["Charges from +1 to −1 were calculated, in a supercell of 60 atoms whose images lie 9.6 Å apart. There, at one mean-value k-point, away from Γ, VASP relaxed twelve defect structures with PBEsol, and then, with r²SCAN, the best at each charge that the defect held. A relaxation stops, often at its first step in the second functional, once it is predicted to gain under 4 meV more in the first or 8 meV in the second, and that gain is counted. One that runs out of steps may have up to 50 meV left. The size correction (after Kumagai and Oba) uses a static permittivity of 28 to 31 by axis.", "Only its likeliest places were calculated, so a lower one may have been missed. Only the nearest neighbours are listed, so longer bonds may be left out.", "In such a compound of Nb, HSE06's gap may be too wide as well as too narrow, and the levels' depths err with it.", "The remaining notes are on the crystal's structure and ground state.", "In a wide-gap oxide of Ti, V, Nb, Ta, Mo or W, the gap in r²SCAN is typically 0 to 15% below the measured edge of absorption, by our tests."], "structure": {"cell": {"a": 5.562, "c": 7.929}, "sites": [["Sr", "4d", 0, 0.5, 0.25], ["Ga", "2a", 0, 0, 0], ["Nb", "2b", 0, 0, 0.5], ["O", "4e", 0, 0, 0.2501], ["O", "8h", 0.2218, 0.2779, 0]], "relaxed_in": "r²SCAN", "starting_structure": "a calculated one from the Materials Cloud three-dimensional crystals database, as copied in the data set Massive Atomic Diversity"}, "values": {"host_band_gap_eV": 4.96, "stable_charges": [1, -1], "transition_levels": [{"charges": "+1/-1", "above_valence_band_eV": 3.94, "below_conduction_band_eV": 1.02}]}, "ground_state": {"method": "r²SCAN", "program": "our DFT code", "energy_above_hull_meV_per_atom": 0, "magnetic_order": "none"}, "notes_on_the_results": {"notes": ["VASP then ran HSE06 on four of the defect's structures and on the perfect cell, with the atoms held. Those are the states that were stable in r²SCAN or might become so, and the hybrid hasn't tested any other charge. The valence-band top is the perfect cell's highest level, moved by r²SCAN's step from its k-point to the true top, and the gap of 5.0 eV is HSE06's by our DFT code.", "As the Fermi level rises through the gap, the defect's charge goes from +1 to −1. (+1/−1) lies 3.94 eV above the valence-band top and 1.02 eV below the conduction-band bottom. It takes more than one electron at once (negative U), and there the charge 0 lies 0.23 eV higher.", "Counting from the valence-band top, the study from r²SCAN's energies, in the same gap, has (+1/−1) at 3.87 eV.", "At a charge of +1, it has 1 O at 0.98 Å. At a charge of −1, it has 1 Nb at 1.77 Å, 2 O at 2.03 to 2.13 Å and 2 Sr at 2.27 Å."]}, "run_times": {"this_property": ["Our DFT code, r²SCAN single point (10 atoms, 4×4×4 k-mesh): 7 s on 4 vCPUs (AMD EPYC).", "Our DFT code, HSE06 single point with band energies (10 atoms, 4×4×4 k-mesh, bands at 4 k-points): 27 s on 16 vCPUs (AMD EPYC).", "Our DFT code, r²SCAN single point with band energies (10 atoms, 6×6×6 k-mesh, bands at 4 k-points): 10 s on 4 vCPUs (AMD EPYC).", "Our DFT code, r²SCAN DFPT Γ-point phonons, permittivity and Born charges with their ground state (10 atoms, 4×4×4 k-mesh, further k-points of its own for the field's response): 14 s on 16 vCPUs (AMD EPYC).", "pydefect, finite-size charge corrections, 18 runs: 1 to 3 s each on 4 vCPUs (AMD EPYC), summing to 39 s.", "Its runs, timed or not, include those on the perfect crystal, and the semilocal search for the defect's structures."]}}